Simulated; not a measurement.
{"formula": "CsGdCdS3", "space_group": "Cmcm", "property": "altermagnetism and spin splitting", "method": {"name": "r²SCAN+rVV10", "program": "dft", "known_error": "Its classing of a given order agreed with a second analysis for all 137 antiferromagnets in our tests, so it is as sure as the calculated order and structure."}, "notes": ["The remaining notes are on the crystal's structure and ground state.", "The gap in r²SCAN+rVV10 is typically 20 to 30% too narrow, by our tests.", "r²SCAN+rVV10 can choose the wrong magnetic order, or give one to a crystal that really has none."], "structure": {"cell": {"a": 4.149, "b": 15.3, "c": 10.797}, "sites": [["Cs", "4c", 0, 0.2613, 0.25], ["Gd", "4a", 0, 0, 0], ["Cd", "4c", 0, 0.5443, 0.25], ["S", "4c", 0, 0.9452, 0.25], ["S", "8f", 0, 0.3813, 0.5461]], "relaxed_in": "r²SCAN+rVV10", "starting_structure": "a calculated one, made by putting other elements into a structure from the Materials Project or the Crystallography Open Database and relaxing it with the learned potential PET-OMat"}, "values": {"is_altermagnet": false, "largest_spin_moment_within_a_sphere_μB": 6.96, "best_other_order_less_best_altermagnet_meV_per_magnetic_atom": -1.6}, "ground_state": {"method": "r²SCAN+rVV10", "program": "dft", "energy_above_hull_meV_per_atom": 9, "magnetic_order": "antiferromagnetic"}, "notes_on_the_results": {"notes": ["In the calculated order, spins are opposed in all of the Gd–Gd pairs at 4.15 Å and in all at 5.40 Å. The real crystal's pattern can be another.", "It isn't an altermagnet, since a translation takes one spin's atoms to the other's, which makes the two spins' bands the same at every k-point. Of the orders that were searched, the best altermagnet lies 1.6 meV per Gd higher. That compares the best order of each sort on the structure and k-points of the search's rougher runs, and so leaves out what each gains by relaxing."]}}